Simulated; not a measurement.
{"series": "Capture at the (+1/0) level of defects on a site of Si in SiGe, ordered as zinc blende (the real alloy is random)", "what_changes": "the atom that is put in", "about": "These values are gathered from the members' own records, and the series may have further members that aren't given here. A pair of members is compared in the methods that have both. The methods disagree on it if two put it in opposite orders, each by more than any stated margin, and it's otherwise too close to tell if one is within that margin. Signs are counted likewise. A percentage is null where the mean size is within the margin. Agreement between methods doesn't show that they're right.", "quantities": [{"quantity": "the level above the valence band, in eV", "methods_and_checks": ["DFT, in supercells of 120 to 224 sites, with the screened hybrid HSE06, r²SCAN with 1/ε∞ of exact exchange (DD-r²SCAN), the middle-range hybrid HISS and plain r²SCAN. Each has its own band edges and its own curves, along the line between the two charges' minima. A small v is a vacancy. HSE06's levels passed their lab check, missing 55 measured ones, mostly in Si, Ge and GaN, by 0.13 eV on average (10% of the gap), while HISS's and r²SCAN's failed it. HSE06's differences within a host missed by 0.14 eV, nearly their own mean size, its only three in oxides were about 0.4 eV too shallow, and no gate oxide or silicon nitride was checked."], "members": [{"member": "v_Si", "note": "Its own record has further notes.", "HSE06": 0.09, "DD-r²SCAN": 0.14, "HISS": 0.43, "r²SCAN": 0.02}, {"member": "N_Si", "HISS": 0.79}, {"member": "S_Si", "HSE06": 0.78, "DD-r²SCAN": 0.73, "HISS": 1.04, "r²SCAN": 0.5}, {"member": "Mn_Si", "note": "Its own record has further notes. It's outside the gap in r²SCAN.", "HSE06": 0.09, "HISS": 0.19}, {"member": "Ni_Si", "note": "Its own record has further notes."}, {"member": "Se_Si", "HSE06": 0.79, "DD-r²SCAN": 0.74, "HISS": 1.04, "r²SCAN": 0.51}, {"member": "Y_Si", "note": "Its own record has further notes.", "HSE06": 0.14}, {"member": "Nb_Si", "note": "Its own record has further notes. It's outside the gap in DD-r²SCAN, HISS and r²SCAN.", "DD-r²SCAN": 0.0, "r²SCAN": -0.06}, {"member": "Tc_Si", "note": "It's outside the gap in r²SCAN.", "HSE06": 0.03, "r²SCAN": -0.1}, {"member": "Rh_Si", "note": "Its own record has further notes. The search for starts, in HSE06 or r²SCAN, met a state well under its own lowest Rh_Si(0), at this charge or another, in which the host had rearranged further or another defect had formed. That state wasn't taken as a start.", "HSE06": 0.48, "DD-r²SCAN": 0.48, "r²SCAN": 0.36}, {"member": "Pd_Si", "note": "Its own record has further notes."}, {"member": "Ag_Si", "note": "Its own record has further notes.", "HSE06": 0.18}, {"member": "Ta_Si", "note": "Its own record has further notes. It's outside the gap in r²SCAN.", "HSE06": 0.1, "DD-r²SCAN": 0.09, "HISS": 0.18, "r²SCAN": -0.02}, {"member": "Re_Si", "note": "It's outside the gap in r²SCAN.", "DD-r²SCAN": 0.06, "r²SCAN": -0.09}, {"member": "Ir_Si", "HSE06": 0.52, "DD-r²SCAN": 0.51, "HISS": 0.62, "r²SCAN": 0.39}, {"member": "Pt_Si", "note": "Its own record has further notes. The search for starts, in HSE06 or r²SCAN, met a state well under its own lowest Pt_Si(0), at this charge or another, in which the host had rearranged further or another defect had formed. That state wasn't taken as a start.", "HSE06": 0.34, "HISS": 0.42}, {"member": "Au_Si", "note": "Its own record has further notes.", "HSE06": 0.17, "DD-r²SCAN": 0.19}, {"member": "Hg_Si", "note": "Its own record has further notes. It's outside the gap in r²SCAN.", "DD-r²SCAN": 0.06}]}, {"quantity": "the mean of the two charges' relaxation energies, in eV", "methods_and_checks": ["DFT, in supercells of 120 to 224 sites, with the screened hybrid HSE06, r²SCAN with 1/ε∞ of exact exchange (DD-r²SCAN), the middle-range hybrid HISS and plain r²SCAN. Each has its own band edges and its own curves, along the line between the two charges' minima. A small v is a vacancy. These missed their lab check: 20 in HSE06, mostly in GaN, were too large by 0.17 eV on average (53% of their mean), as an offset and not a factor, though changes within a host were good to 28%."], "members": [{"member": "v_Si", "note": "Its own record has further notes. HSE06's, DD-r²SCAN's and r²SCAN's rest on an extended curve.", "HSE06": 0.21, "DD-r²SCAN": 0.2, "HISS": 0.38}, {"member": "N_Si"}, {"member": "S_Si", "HSE06": 0.03, "DD-r²SCAN": 0.03, "HISS": 0.03, "r²SCAN": 0.02}, {"member": "Mn_Si", "note": "Its own record has further notes.", "DD-r²SCAN": 0.06, "r²SCAN": 0.02}, {"member": "Ni_Si", "note": "Its own record has further notes. HSE06's rests on an extended curve.", "HSE06": 0.06, "r²SCAN": 0.03}, {"member": "Se_Si", "HSE06": 0.02, "DD-r²SCAN": 0.03, "HISS": 0.03, "r²SCAN": 0.02}, {"member": "Y_Si", "note": "Its own record has further notes. HISS's rests on an extended curve.", "HSE06": 0.26, "HISS": 0.31, "r²SCAN": 0.2}, {"member": "Nb_Si", "note": "Its own record has further notes.", "DD-r²SCAN": 0.3}, {"member": "Tc_Si", "HISS": 0.08, "r²SCAN": 0.06}, {"member": "Rh_Si", "note": "Its own record has further notes."}, {"member": "Pd_Si", "note": "Its own record has further notes.", "HISS": 0.2, "r²SCAN": 0.1}, {"member": "Ag_Si", "note": "Its own record has further notes."}, {"member": "Ta_Si", "note": "Its own record has further notes.", "HSE06": 0.03, "DD-r²SCAN": 0.03, "r²SCAN": 0.03}, {"member": "Re_Si", "HISS": 0.06}, {"member": "Ir_Si", "HISS": 0.14, "r²SCAN": 0.06}, {"member": "Pt_Si", "note": "Its own record has further notes.", "DD-r²SCAN": 0.09}, {"member": "Au_Si", "note": "Its own record has further notes.", "DD-r²SCAN": 0.1, "HISS": 0.1, "r²SCAN": 0.06}, {"member": "Hg_Si", "note": "Its own record has further notes.", "HSE06": 0.08, "HISS": 0.14}]}, {"quantity": "the classical barrier to capturing an electron, in eV, where the level is in the gap and the curves give one under 2.5", "methods_and_checks": ["DFT, in supercells of 120 to 224 sites, with the screened hybrid HSE06, r²SCAN with 1/ε∞ of exact exchange (DD-r²SCAN), the middle-range hybrid HISS and plain r²SCAN. Each has its own band edges and its own curves, along the line between the two charges' minima. A small v is a vacancy. These missed their lab check: half of 16 in HSE06 were 0.12 to 2.3 eV where the measured activation energy is under 0.09, so a high one doesn't show that the real capture is slow."], "members": [{"member": "v_Si", "note": "Its own record has further notes. HSE06's rests on an extended curve."}, {"member": "N_Si", "note": "HSE06's, HISS's and r²SCAN's rest on an extended curve."}, {"member": "S_Si", "note": "HSE06's, DD-r²SCAN's, HISS's and r²SCAN's rest on an extended curve."}, {"member": "Mn_Si", "note": "Its own record has further notes. HSE06's and HISS's rest on an extended curve."}, {"member": "Ni_Si", "note": "Its own record has further notes. HSE06's is over 2.5."}, {"member": "Se_Si", "note": "HSE06's, DD-r²SCAN's, HISS's and r²SCAN's rest on an extended curve."}, {"member": "Y_Si", "note": "Its own record has further notes. HSE06's is not found, as the level stops moving."}, {"member": "Nb_Si", "note": "Its own record has further notes. HSE06's is not found, as the level stops moving."}, {"member": "Tc_Si"}, {"member": "Rh_Si", "note": "Its own record has further notes. HSE06's, DD-r²SCAN's, HISS's and r²SCAN's rest on an extended curve."}, {"member": "Pd_Si", "note": "Its own record has further notes. HSE06's is not found, as too few points count."}, {"member": "Ag_Si", "note": "Its own record has further notes. HSE06's is over 2.5."}, {"member": "Ta_Si", "note": "Its own record has further notes. HSE06's is over 2.5."}, {"member": "Re_Si", "note": "HSE06's is over 2.5."}, {"member": "Ir_Si", "note": "HSE06's, DD-r²SCAN's and HISS's rest on an extended curve."}, {"member": "Pt_Si", "note": "Its own record has further notes. HSE06's, DD-r²SCAN's and HISS's rest on an extended curve."}, {"member": "Au_Si", "note": "Its own record has further notes. HSE06's is not found, as too few points count. DD-r²SCAN's rests on an extended curve."}, {"member": "Hg_Si", "note": "Its own record has further notes. HSE06's is over 2.5. HISS's rests on an extended curve."}]}, {"quantity": "the classical barrier to capturing a hole, in eV, where the level is in the gap and the curves give one under 2.5", "methods_and_checks": ["DFT, in supercells of 120 to 224 sites, with the screened hybrid HSE06, r²SCAN with 1/ε∞ of exact exchange (DD-r²SCAN), the middle-range hybrid HISS and plain r²SCAN. Each has its own band edges and its own curves, along the line between the two charges' minima. A small v is a vacancy. These missed their lab check: half of 16 in HSE06 were 0.12 to 2.3 eV where the measured activation energy is under 0.09, so a high one doesn't show that the real capture is slow."], "members": [{"member": "v_Si", "note": "Its own record has further notes. DD-r²SCAN's and HISS's rest on an extended curve.", "HSE06": 0.02, "DD-r²SCAN": 0.0, "HISS": 0.0, "r²SCAN": 0.03}, {"member": "N_Si"}, {"member": "S_Si", "note": "HSE06's is over 2.5."}, {"member": "Mn_Si", "note": "Its own record has further notes. DD-r²SCAN's and HISS's rest on an extended curve.", "HSE06": 0.0, "DD-r²SCAN": 0.0, "HISS": 0.02}, {"member": "Ni_Si", "note": "Its own record has further notes. HSE06's and r²SCAN's rest on an extended curve.", "HSE06": 0.0, "HISS": 0.0, "r²SCAN": 0.01}, {"member": "Se_Si", "note": "HSE06's is over 2.5."}, {"member": "Y_Si", "note": "Its own record has further notes.", "HSE06": 0.06}, {"member": "Nb_Si", "note": "Its own record has further notes."}, {"member": "Tc_Si", "HSE06": 0.01, "DD-r²SCAN": 0.0}, {"member": "Rh_Si", "note": "Its own record has further notes. HSE06's, DD-r²SCAN's, HISS's and r²SCAN's rest on an extended curve."}, {"member": "Pd_Si", "note": "Its own record has further notes. HSE06's, DD-r²SCAN's, HISS's and r²SCAN's rest on an extended curve.", "HSE06": 0.02, "HISS": 0.08, "r²SCAN": 0.01}, {"member": "Ag_Si", "note": "Its own record has further notes. HSE06's and HISS's rest on an extended curve.", "HSE06": 0.08, "r²SCAN": 0.0}, {"member": "Ta_Si", "note": "Its own record has further notes.", "HSE06": 0.03, "DD-r²SCAN": 0.03}, {"member": "Re_Si", "HSE06": 0.0, "DD-r²SCAN": 0.0}, {"member": "Ir_Si", "note": "HISS's and r²SCAN's rest on an extended curve."}, {"member": "Pt_Si", "note": "Its own record has further notes. HSE06's, DD-r²SCAN's and HISS's rest on an extended curve."}, {"member": "Au_Si", "note": "Its own record has further notes. HSE06's, DD-r²SCAN's and HISS's rest on an extended curve.", "HSE06": 0.01, "DD-r²SCAN": 0.02, "r²SCAN": 0.0}, {"member": "Hg_Si", "note": "Its own record has further notes. HISS's rests on an extended curve.", "HSE06": 0.0, "DD-r²SCAN": 0.0, "HISS": 0.0}]}]}